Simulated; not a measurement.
{"formula": "MgNi2", "space_group": "P6_3/mmc", "property": "Bader charges", "method": {"name": "r²SCAN, with Bader's analysis of the density", "program": "our DFT code", "known_error": "In our tests on over 100 crystals, our DFT code's and VASP's mean charges of an element differed by 0.01 e in the median, and by about 0.3 e at most, in perchlorates, where our DFT code's match a calculation with all the electrons."}, "notes": ["Sites are numbered by element in the order of the structure's list, and are given only where an element's atoms differ by 0.05 e or more.", "A Bader charge is not an oxidation state: in a salt it's usually smaller, and in an alloy it also counts how the atoms share the space.", "Our own script averages the atoms' charges, and gives any maximum of the density on a bond between two like atoms of a non-metal or metalloid to those atoms.", "Electrons between the atoms, as in an electride, count as an atom's unless the density has a maximum there.", "The remaining notes are on the crystal's structure and ground state.", "A crystal with this formula and space group has been made, but this one began from another, predicted structure, and needn't have the same arrangement of atoms."], "caution": "The crystal's structure or ground state is in some doubt; see the notes after the results.", "structure": {"cell": {"a": 4.778, "c": 7.788}, "sites": [["Mg", "4f", "1/3", "2/3", 0.0638], ["Ni", "2a", 0, 0, 0], ["Ni", "6h", 0.8306, 0.6612, 0.25]], "relaxed_in": "r²SCAN", "starting_structure": "a calculated one from the Alexandria database"}, "values": {"mean_charges_e": {"Mg": 1.59, "Ni": -0.79}, "charges_of_unlike_sites_e": {"Ni1": -0.71, "Ni2": -0.82}, "mean_basin_volumes_Å3": {"Mg": 5.6, "Ni": 16.4}}, "ground_state": {"method": "r²SCAN", "program": "our DFT code", "energy_above_hull_meV_per_atom": 0, "magnetic_order": "ferromagnetic", "kind_of_order_is_decided_in_this_method": false}, "notes_on_the_results": {"notes": ["The remaining notes are on the crystal's structure and ground state.", "The magnetic order is undecided, since the lowest states are too close to rank with confidence. DFT often gives a metal weak moments that the real one lacks, so this one's may not be real."]}, "run_times": {"this_property": ["Our DFT code, r²SCAN single point with Bader charges (12 atoms, 756 k-points, spin-polarised): 74 s on 16 vCPUs (Intel Xeon)."]}}